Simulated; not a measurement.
{"formula": "VWIr3", "space_group": "P-1", "property": "orbital make-up of the electronic states", "method": {"name": "r²SCAN, with Löwdin's projections of the states", "program": "our DFT code", "known_error": "In our tests on 61 crystals, our DFT code and VASP agreed within 0.05 eV on a centre and 1 point on a share nine times in ten, but another choice of orbitals often changes a share by 10 to 60% of itself, and typically moves a centre by 0.1 eV, or by 0.3 for an early metal's d and 0.7 for a metal's p."}, "notes": ["Our DFT code projects the states on free atoms' orbitals, made orthogonal by Löwdin's method, and our own script averages over energy, so counts and shares are approximate.", "A shell's centre is the mean energy of the middle 80% of its filled states, over all its element's atoms, and its marks are the means around their 10% and 90% points. Its count includes its share of the bonds, so a formally empty shell has one too.", "Energies are from the Fermi level, and states are counted down to −12 eV, or −17 for V 3d and W 5d. A shell may have gaps between its marks, so its centre is a mean and needn't be a level. Weight in a distant band can pull a mark far out, and the centre too.", "Densities of states are of both spins, and are converged to about 5%, except beside narrow peaks and in dips. Those at the Fermi level are averaged over about 0.1 eV, so beside a steep edge they take in its tail.", "The rest of the states lies in shells that aren't named, such as most elements' outer s, or in no orbital, as between the atoms. Most metals' empty p shells aren't projected on, so their neighbours' counts and shares take in part of that weight.", "These states are calculated without spin–orbit coupling, which would split Ir 5d and W 5d."], "structure": {"cell": {"a": 4.698, "b": 5.419, "c": 6.144, "alpha": 102.25, "beta": 97.87, "gamma": 106.43}, "sites": [["V", "2i", 0.1177, 0.4445, 0.1954], ["W", "2i", 0.3119, 0.8634, 0.6134], ["Ir", "2i", 0.0978, 0.9398, 0.2024], ["Ir", "2i", 0.2842, 0.3541, 0.5908], ["Ir", "2i", 0.4875, 0.7432, 0.9966]], "relaxed_in": "r²SCAN", "starting_structure": "a calculated one from the Alexandria database"}, "values": {"filled_shells": {"V 3d": {"electrons_per_atom": 3.8, "centre_eV": -2.21, "lower_mark_eV": -5.5, "upper_mark_eV": -0.4}, "W 5d": {"electrons_per_atom": 4.9, "centre_eV": -3.41, "lower_mark_eV": -6.4, "upper_mark_eV": -0.7}, "Ir 5d": {"electrons_per_atom": 7.9, "centre_eV": -3.67, "lower_mark_eV": -6.2, "upper_mark_eV": -1.1}}, "states_at_the_fermi_level_per_eV_per_atom": 0.74, "mean_states_per_eV_per_atom_in_ranges_from_the_fermi_level": {"−1.5 to 0 eV": 0.92, "−0.3 to 0 eV": 0.78, "0 to 0.3 eV": 0.64, "0 to 1.5 eV": 0.84}, "shares_at_the_fermi_level_percent": {"Ir 5d": 40, "V 3d": 33, "W 5d": 18, "the rest": 9}, "states_at_the_fermi_level_per_eV_per_atom_of_its_element": {"V 3d": 1.21, "W 5d": 0.68, "Ir 5d": 0.5}}, "ground_state": {"method": "r²SCAN", "program": "our DFT code", "energy_above_hull_meV_per_atom": 93, "magnetic_order": "none"}, "notes_on_the_results": {"notes": ["Within 1.5 eV of the Fermi level the density of states, per eV and atom and averaged over about 0.1 eV, is highest (1.12) at the upper end of that range. Within 1.5 eV of the Fermi level it is lowest (0.62) at +0.20 eV."]}, "run_times": {"this_property": ["Our DFT code, r²SCAN single point with density of states (10 atoms, 336 k-points, 2,145-point k-mesh for the density of states): 3.3 min on 16 vCPUs (Intel Xeon)."]}}